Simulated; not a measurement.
{"formula": "Tl3Sr2NpS6", "space_group": "C2/m", "property": "band gap", "method": {"name": "HSE06, without phonons or spin–orbit coupling", "program": "dft", "known_error": "We have no test on such magnets, and in our tests on four magnetic dioxides of actinides HSE06 missed the measured gap by 0.3 eV on average."}, "notes": ["Whether the gap is direct is judged in the zone of the magnetic cell, which is twice as large as the crystal's primitive cell and folds its bands.", "Spin–orbit coupling, which is left out, splits a partly filled f shell, and may change this gap markedly.", "The remaining notes are on the crystal's structure and ground state.", "A partly filled 5f shell has several states in r²SCAN, and a calculation can end in one that is up to 0.1 eV per atom above the lowest, with another gap and another ranking of the magnetic orders.", "The ground state's moments on neptunium are the spins alone, without the orbital moments that spin–orbit coupling brings. The real moments on neptunium, and their order, may be quite different, or they may vanish.", "r²SCAN puts the filled 5f levels of neptunium too high and the empty ones too low, so the real gap may be much wider than r²SCAN's.", "r²SCAN+rVV10 can choose the wrong magnetic order, or give one to a crystal that really has none."], "structure": {"cell": {"a": 7.288, "b": 12.475, "c": 7.667, "beta": 108.08}, "sites": [["Tl", "2a", 0, 0, 0], ["Tl", "4g", 0, 0.3315, 0], ["Sr", "4h", 0, 0.1646, 0.5], ["Np", "2d", 0, 0.5, 0.5], ["S", "4i", 0.2736, 0, 0.7203], ["S", "8j", 0.2157, 0.3526, 0.7042]], "relaxed_in": "r²SCAN+rVV10", "starting_structure": "a calculated one from the Alexandria database"}, "values": {"band_gap_eV": 1.34, "gap_type": "indirect", "least_direct_gap_eV": 1.44, "band_gap_with_spin_orbit_eV": null}, "ground_state": {"method": "r²SCAN+rVV10", "program": "dft", "energy_above_hull_meV_per_atom": 43, "band_gap_eV": 0.77, "band_gap_with_spin_orbit_eV": 0.68, "magnetic_order": "antiferromagnetic"}, "notes_on_the_results": {"notes": ["HSE06 with spin–orbit coupling isn't set up here for magnets. The change that the coupling makes in r²SCAN+rVV10 would leave a gap of 1.25 eV, but what it does to this partly filled shell there needn't hold in HSE06."]}, "run_times": {"this_property": ["HSE06 single point with band energies, 2 runs (24 atoms, 12 k-points, bands at 7 k-points, spin-polarised): 18 to 22 min each on 32 vCPUs (Intel Xeon).", "PBEsol+U single point, 2 runs (24 atoms, 4 k-points, spin-polarised): 25 s to 4.7 min each on 4 vCPUs (Intel Xeon).", "PBEsol+U search for the lowest filling of the orbitals (24 atoms, 4 k-points, spin-polarised, light settings): 6.1 min on 4 vCPUs (Intel Xeon).", "Together these used 22 vCPU-hours."]}}